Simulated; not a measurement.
{"formula": "Ca3N2", "space_group": "C2/m", "property": "band gap", "method": {"name": "HSE06, without phonons or spin–orbit coupling, but for the values that name the coupling", "program": "dft", "known_error": "In our tests on 150 semiconductors to which it gave 1 to 4 eV, HSE06 missed the measured gap by 0.3 eV on average, and was up to about 1 eV too narrow in ionic ones."}, "notes": ["Coordinates of k are in the reciprocal axes of the conventional cell.", "The remaining notes are on the crystal's structure and ground state.", "A real form can lie above another if it is made at high pressure or temperature. DFT can also misrank two forms, as r²SCAN puts rutile above anatase, and hcp Co above bcc."], "caution": "The crystal's structure or ground state is in some doubt; see the notes after the results.", "values": {"band_gap_eV": 2.42, "gap_type": "indirect", "valence_top_at": "zone-boundary point k = (1, 0, 0)", "conduction_bottom_at": "Γ", "least_direct_gap_eV": 2.48, "least_direct_gap_at": "Γ", "band_gap_with_spin_orbit_eV": 2.42}, "measured": ["Measured on Ca3N2 (α, anti-bixbyite, Ia-3): band gap 1.55 eV."], "structure": {"cell": {"a": 14.872, "b": 3.777, "c": 9.299, "beta": 100.51}, "sites": [["Ca", "2a", 0, 0, 0], ["Ca", "4i", 0.0302, 0, 0.6597], ["Ca", "4i", 0.2904, 0, 0.3791], ["Ca", "4i", 0.3278, 0, 0.0346], ["Ca", "4i", 0.3732, 0, 0.7216], ["N", "4i", 0.141, 0, 0.4881], ["N", "4i", 0.1825, 0, 0.1305], ["N", "4i", 0.4692, 0, 0.1885]], "relaxed_in": "r²SCAN", "starting_structure": "a calculated one from the Materials Project"}, "ground_state": {"method": "r²SCAN", "program": "dft", "energy_above_hull_meV_per_atom": 39, "band_gap_eV": 1.92, "magnetic_order": "none"}, "notes_on_the_results": {"notes": ["Spin–orbit coupling doesn't change the gap in r²SCAN on this structure, and so is taken not to change HSE06's.", "The remaining notes are on the crystal's structure and ground state.", "The crystal lies 39 meV per atom above another structure of this formula, one from the Materials Project in space group Ia-3."]}, "run_times": {"this_property": ["HSE06 single point with band energies (15 atoms, 36 k-points, bands at 6 k-points): 22 s on 16 vCPUs (AMD EPYC).", "r²SCAN+SOC single point with band energies (15 atoms, 36 k-points, with a search for the band edges over many further k-points): 13 s on 16 vCPUs (AMD EPYC).", "Together these used 9.3 vCPU-minutes.", "Of these, the runs added for a study of the band edges with spin–orbit coupling (methods run: r²SCAN+SOC) used 3.5 vCPU-minutes.", "A calculation may also rest on runs that weren't added for it."]}}